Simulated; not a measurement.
{"formula": "Ca2Au2Bi", "space_group": "P4/mbm", "property": "electric field gradients and quadrupole couplings", "method": {"name": "r²SCAN+rVV10", "program": "dft", "known_error": "These runs use's own PAW data, which differ from the ground state's."}, "notes": ["Spin–orbit coupling is left out, which can move the gradients at and beside Au and Bi. In our tests it moved some heavy elements' by next to nothing, and Bi's in Bi₂Se₃ by over half."], "caution": "Some of these results are doubtful; see the notes after them.", "values": {"sites": {"Ca": {"Vzz_1e21_V_per_m2": 2.03, "asymmetry": 0.82, "isotope": "43Ca", "quadrupole_coupling_size_MHz": 2.0, "highest_NQR_line_MHz": 0.399}, "Au": {"Vzz_1e21_V_per_m2": 19.2, "asymmetry": 0.78, "isotope": "197Au", "quadrupole_coupling_size_MHz": 253, "highest_NQR_line_MHz": 139}, "Bi": {"Vzz_1e21_V_per_m2": 8.52, "asymmetry": 0.0, "Vzz_axis": "along c (towards a neighbouring Bi)", "isotope": "209Bi", "quadrupole_coupling_size_MHz": 86.9, "highest_NQR_line_MHz": 14.5}}}, "structure": {"cell": {"a": 8.211, "c": 3.642}, "sites": [["Ca", "4g", 0.174, 0.674, 0], ["Au", "4h", 0.3799, 0.8799, 0.5], ["Bi", "2b", 0, 0, 0.5]], "relaxed_in": "r²SCAN+rVV10", "starting_structure": "a calculated one from the Alexandria database"}, "ground_state": {"method": "r²SCAN+rVV10", "program": "dft", "energy_above_hull_meV_per_atom": 41, "magnetic_order": "none"}, "notes_on_the_results": {"notes": ["The gradients are for atoms at rest. Vzz is the tensor's principal value of largest size. A coupling is the size of eQVzz/h, for the isotope's tabulated quadrupole moment Q (Stone, IAEA, INDC(NDS)-0833, 2021, and for Bi arXiv:2503.19488).", "By Löwdin's projections in the DFT code, Bi's p orbital along the axis of Vzz holds 1.10 electrons, and the two across it 1.28 each on average. These counts move charge from anions to cations, so they compare only between sites with like neighbours, and to about 0.03 electron. In our tests an imbalance of under 0.2 electron followed the gradient poorly.", "The gradient at Au is less sure than the known error says. Those of linear gold(I) were 11 to 38% too small, and those of square-planar gold(III) up to 1.9 mm/s off, most of all where the measured one is near zero.", "At Ca and Au, a coarser mesh of k-points may change the gradient by up to a quarter, or by 0.04 × 10²¹ V/m² where it is small.", "Where the asymmetry is near 1, Vzz's sign and axis say little.", "The remaining notes are on the crystal's structure and ground state.", "Another structure of this formula, one from OQMD in space group Cmmm, lies 41 meV per atom below the crystal."]}, "run_times": {"this_property": ["r²SCAN+rVV10 single point with electric field gradients (10 atoms, 1,584 k-points): 56 s on 4 vCPUs (Intel Xeon).", "r²SCAN+rVV10 single point with electric field gradients on a coarser k-mesh as a check (10 atoms, 792 k-points): 68 s on 4 vCPUs (Intel Xeon).", "r²SCAN+rVV10 single point (10 atoms, 350 k-points): 27 s on 4 vCPUs (AMD EPYC).", "Together these used 10 vCPU-minutes."]}}